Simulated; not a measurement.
{"formula": "MoO3", "space_group": "Pna2_1", "property": "phonon spectrum", "method": {"name": "harmonic phonons by finite displacements in r²SCAN", "program": "The DFT code for the forces and phonopy 4.13 for the interpolation, with our own scripts for the force constants and sums", "known_error": "In our tests of r²SCAN on insulators without moments, the highest optical frequency at Γ, without any longitudinal shift, was typically 1.3% from the measured one (91 crystals) and the entropy at 298 K 1.2% (62), with nine in ten within about 6 and 4%, but one soft polar mode was 30% too low."}, "notes": ["The force constants are from frozen waves at 8 distinct wavevectors, on a superlattice that is at least 10 Å across.", "The LO–TO splitting is from Born charges and ε∞ found by perturbation theory with r²SCAN.", "The sums over the modes are given whether or not the crystal survives to each temperature, and leave out anharmonicity and thermal expansion.", "An instability between the calculated wavevectors could be missed, as could a weak one to a uniform strain.", "The Debye temperature is that of a Debye spectrum with the same mean frequency, and can lie far from the usual one, which rests on the sound waves.", "Wavevectors q are in the reciprocal axes of the conventional cell.", "The remaining notes are on the crystal's structure and ground state.", "The gap in r²SCAN is typically 20 to 30% too narrow, by our tests."], "caution": "Some of these results are doubtful; see the notes after them.", "structure": {"cell": {"a": 5.587, "b": 5.423, "c": 7.164}, "sites": [["Mo", "4a", 0.0834, 0.006, 0], ["O", "4a", 0.0083, 0.9309, 0.2479], ["O", "4a", 0.1987, 0.2867, 0.4594], ["O", "4a", 0.2512, 0.7711, 0.5362]], "relaxed_in": "r²SCAN", "starting_structure": "a calculated one from the Alexandria database"}, "values": {"has_imaginary_modes": false, "highest_frequency_cm-1": 1029, "optical_frequencies_at_gamma_cm-1": [59, 70, 77, 90, 105, 130, 141, 178, 180, 205, 217, 234, 246, 265, 268, 274, 279, 283, 298, 307, 310, 319, 344, 349, 354, 355, 359, 398, 409, 418, 424, 447, 491, 499, 544, 757, 769, 770, 840, 859, 904, 912, 940, 1015, 1029], "frequencies_at_zone_boundary_cm-1": {"q = (0, 0, 1/2)": [55, 55, 72, 72, 86, 86, 150, 150, 160, 160, 194, 194, 231, 231, 247, 247, 260, 260, 278, 278, 298, 298, 300, 300, 350, 350, 378, 378, 386, 386, 391, 391, 408, 408, 442, 442, 674, 674, 770, 770, 849, 849, 903, 903, 943, 943, 1023, 1023], "q = (1/2, 0, 0)": [69, 69, 87, 87, 114, 114, 140, 140, 165, 165, 189, 189, 208, 208, 220, 220, 239, 239, 251, 251, 279, 279, 310, 310, 316, 316, 381, 381, 387, 387, 392, 392, 403, 403, 471, 471, 525, 525, 793, 793, 846, 846, 850, 850, 1000, 1000, 1002, 1002], "q = (1/2, 1/2, 0)": [71, 71, 75, 75, 122, 122, 148, 148, 166, 166, 198, 198, 212, 212, 225, 225, 268, 268, 273, 273, 296, 296, 316, 316, 320, 320, 347, 347, 370, 370, 382, 382, 424, 424, 466, 466, 525, 525, 789, 789, 815, 815, 835, 835, 998, 998, 1006, 1006], "q = (0, 1/2, 0)": [71, 71, 98, 98, 116, 116, 138, 138, 159, 159, 177, 177, 209, 209, 228, 228, 249, 249, 268, 268, 283, 283, 300, 300, 334, 334, 360, 360, 373, 373, 395, 395, 404, 404, 474, 474, 524, 524, 760, 760, 878, 878, 889, 889, 999, 999, 1001, 1001], "q = (0, 1/2, 1/2)": [90, 90, 104, 104, 119, 119, 142, 142, 156, 156, 212, 212, 227, 227, 236, 236, 247, 247, 268, 268, 288, 288, 333, 333, 351, 351, 369, 369, 371, 371, 387, 387, 401, 401, 437, 437, 681, 681, 708, 708, 877, 877, 890, 890, 1000, 1000, 1002, 1002], "q = (1/2, 0, 1/2)": [96, 96, 96, 96, 135, 135, 135, 135, 182, 182, 182, 182, 225, 225, 225, 225, 246, 246, 246, 246, 304, 304, 304, 304, 368, 368, 368, 368, 384, 384, 384, 384, 423, 423, 423, 423, 718, 718, 718, 718, 848, 848, 848, 848, 1002, 1002, 1002, 1002], "q = (1/2, 1/2, 1/2)": [108, 108, 124, 124, 154, 154, 157, 157, 172, 172, 176, 176, 229, 229, 232, 232, 260, 260, 271, 271, 314, 314, 329, 329, 352, 352, 360, 360, 374, 374, 377, 377, 411, 411, 424, 424, 715, 715, 740, 740, 815, 815, 822, 822, 1000, 1000, 1006, 1006]}, "dispersion_cm-1": {"(ζ, 0, 0)": {"ζ = 0": [0, 0, 0, 59, 70, 85, 90, 105, 130, 141, 178, 181, 205, 217, 234, 246, 265, 274, 275, 279, 283, 298, 307, 311, 319, 344, 349, 354, 359, 397, 398, 409, 418, 424, 447, 491, 499, 544, 757, 769, 770, 859, 904, 911, 938, 986, 1015, 1029], "ζ = 1/4*": [42, 46, 66, 73, 96, 105, 105, 117, 154, 160, 176, 188, 198, 221, 224, 231, 248, 253, 272, 276, 277, 299, 300, 302, 320, 337, 358, 366, 372, 393, 395, 404, 409, 418, 455, 485, 508, 539, 765, 794, 796, 833, 888, 895, 964, 991, 1011, 1023], "ζ = 1/2": [69, 69, 87, 87, 114, 114, 140, 140, 165, 165, 189, 189, 208, 208, 220, 220, 239, 239, 251, 251, 279, 279, 310, 310, 316, 316, 381, 381, 387, 387, 392, 392, 403, 403, 471, 471, 525, 525, 793, 793, 846, 846, 850, 850, 1000, 1000, 1002, 1002]}, "(0, ζ, 0)": {"ζ = 0": [0, 0, 0, 59, 70, 77, 90, 105, 130, 141, 178, 180, 206, 217, 235, 246, 265, 268, 274, 281, 297, 298, 307, 311, 319, 344, 349, 355, 359, 362, 400, 409, 418, 424, 461, 491, 499, 544, 758, 769, 840, 859, 904, 912, 940, 987, 1015, 1029], "ζ = 1/4*": [42, 44, 59, 76, 93, 105, 116, 122, 145, 159, 174, 183, 191, 227, 235, 239, 255, 257, 267, 274, 289, 291, 295, 309, 338, 339, 351, 352, 368, 371, 391, 401, 413, 418, 465, 485, 507, 539, 756, 769, 853, 868, 897, 906, 958, 991, 1011, 1025], "ζ = 1/2": [71, 71, 98, 98, 116, 116, 138, 138, 159, 159, 177, 177, 209, 209, 228, 228, 249, 249, 268, 268, 283, 283, 300, 300, 334, 334, 360, 360, 373, 373, 395, 395, 404, 404, 474, 474, 524, 524, 760, 760, 878, 878, 889, 889, 999, 999, 1001, 1001]}, "(0, 0, ζ)": {"ζ = 0": [0, 0, 0, 59, 70, 77, 90, 105, 132, 176, 180, 205, 205, 234, 246, 265, 268, 274, 279, 283, 298, 301, 311, 319, 344, 349, 354, 355, 359, 390, 398, 409, 418, 425, 447, 491, 499, 757, 769, 770, 840, 859, 891, 912, 940, 941, 1015, 1029], "ζ = 1/4*": [33, 40, 59, 67, 79, 88, 111, 128, 169, 177, 186, 196, 219, 221, 232, 252, 254, 272, 275, 297, 298, 300, 308, 310, 349, 352, 358, 362, 364, 394, 397, 406, 411, 424, 430, 475, 569, 737, 769, 771, 843, 855, 895, 910, 942, 942, 1017, 1029], "ζ = 1/2": [55, 55, 72, 72, 86, 86, 150, 150, 160, 160, 194, 194, 231, 231, 247, 247, 260, 260, 278, 278, 298, 298, 300, 300, 350, 350, 378, 378, 386, 386, 391, 391, 408, 408, 442, 442, 674, 674, 770, 770, 849, 849, 903, 903, 943, 943, 1023, 1023]}}, "density_of_states": {"bin_width_cm-1": 100, "percent_of_modes": [7, 17, 21, 21, 9, 2, 2, 5, 8, 4, 5]}, "mean_frequency_cm-1": 407, "mean_frequency_by_element_cm-1": {"Mo": 282, "O": 449}, "debye_temperature_of_the_mean_frequency_K": 781, "widest_gap_cm-1": 26, "branch_groups": [{"branches": 36, "range_cm-1": [0, 491], "kinetic_energy_percent": {"O": 70, "Mo": 30}}, {"branches": 8, "range_cm-1": [499, 912], "kinetic_energy_percent": {"O": 88, "Mo": 12}}, {"branches": 4, "range_cm-1": [938, 1029], "kinetic_energy_percent": {"O": 92}}], "zero_point_energy_meV_per_atom": 75.7, "vibrational_free_energy_meV_per_atom": {"50 K": 76, "100 K": 74, "200 K": 65, "298 K": 50, "600 K": -33, "1000 K": -197}, "vibrational_entropy_J_per_K_mol_atoms": {"50 K": 1.2, "100 K": 4.5, "200 K": 12.2, "298 K": 18.7, "600 K": 33.0, "1000 K": 44.9}, "isochoric_heat_capacity_J_per_K_mol_atoms": {"50 K": 2.7, "100 K": 7.6, "200 K": 14.4, "298 K": 18.0, "600 K": 22.5, "1000 K": 24.0}, "isochoric_specific_heat_at_298_K_J_per_g_K": 0.501, "mean_on_site_force_constant_N_per_m": {"Mo": 745, "O": 266}, "rms_displacement_along_one_axis_at_298_K_Å": null, "rms_displacement_along_one_axis_at_0_K_Å": null, "rms_displacement_by_axis_at_298_K_Å": null}, "measured": ["Measured on MoO3 (Pnma): Debye temperature 340 K (calorimetric, specific heat).", "Measured on MoO3 (Pnma): heat capacity 74.98 J/(mol K) (298 K).", "Measured on MoO3 (Pnma): heat capacity 18.74 J/(K·mol of atoms) (298 K).", "Measured on MoO3 (Pnma): heat capacity 75.03 J/(mol K) (298 K).", "Measured on MoO3 (Pnma): highest zone-centre phonon 996 cm⁻¹ (298 K, b_u Mo-O stretch, infrared).", "Measured on MoO3 (Pnma): highest zone-centre phonon 1000 cm⁻¹ (298 K, b_u Mo-O1 stretch, infrared spectroscopy).", "Measured on MoO3 (orthorhombic, Pnma): standard entropy 77.7 J/(mol K) (298 K).", "Measured on MoO3 (Pnma): standard entropy 77.74 J/(mol K) (298.15 K).", "Measured on MoO3 (orthorhombic, Pnma): standard entropy 19.4 J/(K·mol of atoms) (298 K)."], "ground_state": {"method": "r²SCAN", "program": "dft", "energy_above_hull_meV_per_atom": 0, "magnetic_order": "none"}, "notes_on_the_results": {"notes": ["No mode is imaginary at the wavevectors that were calculated. Between them the interpolation dips to 8i cm⁻¹ in a few modes, which is probably its own error.", "The optical frequencies at Γ are without the shift of the longitudinal modes, which takes none above the highest.", "The zone's boundary is listed only where a wave doubles the cell. The softest mode there has 66% of its kinetic energy on O and 34% on Mo. O moves furthest.", "The displacements are unsettled and may be far off, and the sums at 50 to 200 K are less sure than the rest, since they rest on the longest waves, which the interpolation makes too soft.", "The dispersion's lines are in the reciprocal axes of the conventional cell, and run from Γ up to the wave that doubles the primitive cell. A point with * is interpolated, which is least sure for the lowest branches, and can make a real mode imaginary. At ζ = 0 the longitudinal modes have their shift for that direction. Here the interpolation may well make the lowest modes too soft."]}, "run_times": {"this_property": ["r²SCAN single point (16 atoms, 128 k-points): 24 s on 4 vCPUs (AMD EPYC).", "r²SCAN single point, 109 runs: from 9 s (16 atoms, 128 k-points) to 50 s (32 atoms, 64 k-points) on 16 vCPUs (AMD EPYC), summing to 39 min.", "r²SCAN DFPT permittivity and Born charges with their ground state (16 atoms, 72 k-points, further k-points of its own for the field's response): 15 s on 16 vCPUs (AMD EPYC).", "phonopy, phonon spectrum and thermal properties from given force constants (16 atoms): 4 s on 4 vCPUs (AMD EPYC).", "phonopy, phonon density of states from given force constants (16 atoms): 3 s on 4 vCPUs (AMD EPYC).", "phonopy, phonon dispersion from given force constants (16 atoms): 2 s on 4 vCPUs (AMD EPYC).", "Together these used 11 vCPU-hours."]}}